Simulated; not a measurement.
{"formula": "YSn", "space_group": "Cmcm", "property": "relaxed structure and formation energy", "method": {"name": "r²SCAN", "program": "dft", "known_error": "On alloys and other crystals with few anions or none in our tests, it missed measured formation enthalpies by 0.05 eV per atom and volumes by 1.5% on average. Its competing phases and elements may have used one too. Put on one zero, their energies agreed within 0.13 meV per atom in nine of ten, but about one magnetic run in fifty ended in another state."}, "notes": ["A learned potential took the relaxation's first steps, and DFT finished it. No distortion of lower symmetry was looked for, except any that an order of spins or orbitals brings, so the crystal may be unstable against one.", "The values with spin–orbit coupling rest on a further run, with no atom moved. All the others leave it out.", "The hull is built from a list of measured and predicted phases of these elements, in the same method. Most of those were relaxed by a learned potential and then loosely by DFT, which in a few left the potential's cell as it was.", "In our tests the cohesive energies of 22 transition metals missed by 0.4 eV per atom on average, and a compound carries its elements' errors in proportion.", "The states at the Fermi level are averaged over about 0.1 eV.", "r²SCAN puts grey tin, the reference for Sn, about 0.1 eV per atom too far below white tin, the metal (against the real difference in Mehl et al., arXiv:2010.07168). So a metal's formation energy can be about 0.1 eV too high for each Sn atom, as our fit to measured intermetallics also finds, with a wide scatter. That changes its energy above the hull only where elemental Sn is a competing phase."], "values": {"formation_energy_eV_per_atom": -0.853, "energy_above_hull_meV_per_atom": 0, "cohesive_energy_eV_per_atom": 4.54, "band_gap_eV": 0.0, "states_at_fermi_level_per_eV_per_atom": 0.53, "unenhanced_sommerfeld_coefficient_mJ_per_K2_per_mol_of_atoms": 1.24, "density_g_per_cm3": 6.26, "volume_Å3_per_atom": 27.54, "magnetic_order": "none", "formation_energy_with_spin_orbit_eV_per_atom": -0.855, "band_gap_with_spin_orbit_eV": 0.0, "states_at_fermi_level_with_spin_orbit_per_eV_per_atom": 0.53, "dimensions_of_bonding": 3, "is_polar": false, "nearest_neighbours_Å": {"Sn–Sn": 3.02, "Y–Sn": 3.11}, "neighbours": {"Y": "7 Sn (1 at 3.11, 4 at 3.14 and 2 at 3.44 Å) and 2 Y at 3.75 Å", "Sn": "2 Sn at 3.02 Å and 7 Y (1 at 3.11, 4 at 3.14 and 2 at 3.44 Å)"}, "lowest_mixture_of_other_formulas": [{"formula": "Y11Sn10", "space_group": "I4/mmm", "share_of_atoms": 0.875, "formation_energy_eV_per_atom": -0.864, "structure_is_from": "the Materials Project"}, {"formula": "YSn2", "space_group": "Cmcm", "share_of_atoms": 0.125, "formation_energy_eV_per_atom": -0.639, "structure_is_from": "the Materials Project"}], "energy_above_that_mixture_meV_per_atom": -17}, "structure": {"cell": {"a": 4.501, "b": 11.419, "c": 4.287}, "sites": [["Y", "4c", 0, 0.1347, 0.25], ["Sn", "4c", 0, 0.4069, 0.25]], "relaxed_in": "r²SCAN", "before_relaxation": {"source": "a calculated one from the Open Quantum Materials Database", "space_group": "Cmcm", "cell": {"a": 4.493, "b": 11.419, "c": 4.299}, "sites": [["Y", "4c", 0, 0.1344, 0.25], ["Sn", "4c", 0, 0.4066, 0.25]]}}, "notes_on_the_results": {"notes": ["The formation energy is relative to hcp Y (ferromagnetic in r²SCAN, unlike the real metal; the moments lower it by about 40 meV per atom) and grey Sn.", "Learned potentials relaxed some other structures of this formula and put them higher, and DFT didn't calculate them. The nearest is in space group Pm-3m, and is estimated to lie about 230 meV per atom higher.", "The relaxed crystal is itself among the listed phases, one built by analogy.", "No lower state came from starting with parallel spins."]}, "run_times": {"relaxation_and_ground_state": ["The learned potential PET-MAD, first guess at the structure, which DFT may not use (4 atoms): 9 s on 4 vCPUs (Intel Xeon).", "r²SCAN single point, 4 runs (4 atoms): from 7 s (270 k-points, spin-polarised, light settings) to 12 s (90 k-points, spin-polarised) on 4 vCPUs (AMD EPYC), summing to 39 s.", "r²SCAN relaxation (4 atoms, 420 k-points, 6 steps): 18 s on 4 vCPUs (AMD EPYC).", "r²SCAN relaxation (4 atoms, 1,944 k-points, 5 steps): 15 s on 16 vCPUs (AMD EPYC).", "r²SCAN single point with band energies (4 atoms, 400 k-points, bands at 304 k-points): 16 s on 4 vCPUs (AMD EPYC).", "r²SCAN single point with density of states (4 atoms, 1,500 k-points): 31 s on 4 vCPUs (AMD EPYC).", "r²SCAN+SOC single point with density of states (4 atoms, 1,500 k-points): 20 s on 16 vCPUs (AMD EPYC).", "Together these used 17 vCPU-minutes."]}}